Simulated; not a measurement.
{"formula": "Y6Ru5Pt", "space_group": "Immm", "property": "optical response and colour of a metal", "method": {"name": "r²SCAN", "program": "dft", "known_error": "In our tests on 21 metals, its reflectance near 633 nm missed the measured one by 4 percentage points in the median, but by 19 to 28 in copper, TiN and AuAl₂, and in an earlier test by 38 in VN."}, "notes": ["The spectrum is that of independent particles, without local fields or spin–orbit coupling. The free electrons' damping isn't calculated, but taken as 0.1 eV. The transitions between bands are smeared by 0.1 eV, and their lifetimes, which would smooth peaks and dips, are left out.", "A reflectance is a flat surface's at normal incidence, and the colour is that of its mirror reflection in daylight. They and ε are means over polarisations. The film is free-standing and has that mean ε, and the sunlight is AM1.5G. The sphere is far smaller than the wavelength, and a value for a range is a mean over photon energy. The dip is the lowest clear local minimum from 390 to 750 nm, and its place is only rough.", "The lowest plasmon is taken as the first energy at which ε₁ rises through zero with an ε₂ under 2, or under 5 if that zero is sharp. The strongest peak of energy loss can lie far higher. Over 8 eV ε₁ often grazes zero, so the plasmon can be many eV wide, and another zero could have counted. Its energy hasn't been tested against measurement."], "structure": {"cell": {"a": 4.818, "b": 6.811, "c": 14.432}, "sites": [["Y", "4g", 0, 0.2454, 0], ["Y", "8l", 0, 0.2524, 0.3315], ["Ru", "2b", 0, 0.5, 0.5], ["Ru", "4i", 0, 0, 0.166], ["Ru", "4j", 0.5, 0, 0.3333], ["Pt", "2c", 0.5, 0.5, 0]], "relaxed_in": "r²SCAN", "starting_structure": "a guess, made by putting other elements into another crystal's structure, and relaxing or resizing it with learned potentials"}, "values": {"unscreened_plasma_energy_of_free_electrons_eV": 5.67, "least_unscreened_plasma_energy_over_polarisations_eV": 5.23, "polarisation_of_plasmon_and_onset": "along b", "lowest_plasmon_eV": 11.45, "interband_onset_eV": null, "reflectance_percent": {"450 nm": 37, "550 nm": 43, "633 nm": 53, "650 nm": 54}, "permittivity_at_633_nm": {"ε1": -3.9, "ε2": 11}, "dip_in_reflectance": {"wavelength_nm": 410, "reflectance_percent": 36}, "interband_ε2": {"0.5 eV": 57, "0.75 eV": 20, "1 eV": 14, "1.25 eV": 14, "1.5 eV": 15, "2 eV": 11, "3 eV": 9.3, "5 eV": 9.4}, "plasmonic_quality_−ε1/ε2_at_633_nm": 0.34, "colour_CIELAB": {"L*": 72, "a*": 5, "b*": 9, "C*": 10}, "sunlight_absorbed_by_an_opaque_piece_percent": 40, "daylight_through_a_10_nm_film_percent": 40, "width_of_hyperbolic_range_eV": 0.0, "absorption_of_a_small_sphere_in_water_um2_per_um3": {"400 to 700 nm": 21, "700 to 1350 nm": 7.1}, "mean_interband_ε2_from_800_to_2500_nm": 20}, "ground_state": {"method": "r²SCAN", "program": "dft", "energy_above_hull_meV_per_atom": 20, "magnetic_order": "none"}, "notes_on_the_results": {"notes": ["The free electrons' plasma energy is 5.67 eV (5.2 along a, 6.2 along b and 5.6 along c). The plasmon is given for light polarised along b, where the crystal conducts best. That polarisation's ε₁ first rises through zero at 2.30 eV, but with an ε₂ of 9.9 that is too damped to count as a plasmon. The lowest zero that is sharp, or has little loss, is the plasmon at 11.45 eV.", "Up to 8 eV, the mean ε₂ of the transitions between bands has local peaks of 15 at 3.9 eV and 8.6 at 6.6 eV. For light polarised along b, the ε₂ of the transitions between bands is already over 1 at 0.3 eV, the lowest energy that is looked at, so no onset is given. A clear window, in which it stays under 1 just above the plasmon, is looked for only where the plasmon lies under 5 eV.", "At 633 nm, depending on the polarisation, it reflects 54% along a, 52% along b and 53% along c, a contrast of 2 points.", "Between 0.5 and 5 eV, a small sphere of it in water absorbs with its most prominent peak at 2.26 eV, where its cross-section for each volume is 23 μm² per μm³ and ε is −0.71 + 9.3i for the polarisation that absorbs most. By 5 eV that cross-section has risen further, to 57. The sphere's plasmon needs ε₁ near −3.5 and a small ε₂.", "From 4.16 eV to 4.31 eV, ε₁ is negative for one polarisation and positive for another. But to count as hyperbolic it has to be larger in size than ε₂ in both, and no such range is 0.05 eV wide. Within that stretch it comes nearest at 4.23 eV, where ε is 0.51 + 15i along a, −0.53 + 15i along b and 0.17 + 15i along c."]}, "run_times": {"this_property": ["r²SCAN single point with independent-particle optics (12 atoms, 243 k-points, 213 bands, k·p interpolation between the k-points): 2.3 min on 4 vCPUs (AMD EPYC)."]}}